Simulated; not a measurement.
{"title": "Infrared bands before and after a step. Co-reactant's ligand exchange, on α-cristobalite SiO₂(101) with 4.9 single silanols per nm²: first HfBr₄ binds at O–H and loses Br as HBr; and in this step H₂S replaces the grafted group's Br with SH, releasing HBr", "sort": "co-reactant's ligand exchange", "process": "Steps of this sort occur in a co-reactant's half-cycle of atomic layer deposition. These molecules and this surface are one of many combinations that were calculated for comparison, and need not be a working process.", "equation": "O–HfBr₃* + H₂S → O–HfBr₂(SH)* + HBr", "notation": "A star marks what is bound to the surface. The atoms before a grafted atom count the surface's hydrogens that its ligands have taken, and it may be bonded to more.", "surface": "α-cristobalite SiO₂(101) with 4.9 single silanols per nm², carrying the product of O–H* + HfBr₄ → O–HfBr₃* + HBr. Its Hf atom is bonded to one O and one OH of the face's own", "molecules": ["HfBr₄, hafnium tetrabromide", "H₂S, hydrogen sulfide", "HBr, hydrogen bromide"], "series": [{"series": "on α-cristobalite SiO₂(101) with 4.9 single silanols per nm²: first MBr₄ binds at O–H and loses Br as HBr; and in this step H₂S replaces the grafted group's Br with SH, releasing HBr", "what_changes": "the central atom M", "here": "Hf"}, {"series": "on α-cristobalite SiO₂(101) with 4.9 single silanols per nm²: first HfL₄ binds at O–H and loses L as HL; and in this step H₂S replaces the grafted group's L with SH, releasing HL", "what_changes": "the ligand L", "here": "Br"}, {"series": "on α-cristobalite SiO₂(101) with 4.9 single silanols per nm²: first HfBr₄ binds at O–H and loses Br as HBr; and in this step HY replaces the grafted group's Br with Y, releasing HBr", "what_changes": "the molecule HY", "here": "H₂S"}], "method": {"structures": "The slab was cut from the bulk crystal, with two sheets of tetrahedra. Its lowest layers are held at the bulk's places, and their cut bonds are capped with H. Its top was annealed with the learned potential PET-MAD-S 1.6, and r²SCAN+rVV10 then chose among several forms. The cell has r²SCAN+rVV10's own lattice constants. A learned potential (or in a few steps a rule) proposed the step's product, and r²SCAN+rVV10 in our DFT code relaxed it and the surface before the step. Lower forms may exist. The periodic cell is 12.86 by 12.86 Å at 99°, with about 10 Å of vacuum along z. For this record each method relaxed all but the 40 held atoms again, in that same cell, by our quasi-Newton optimiser on VASP's forces, to 0.015 eV/Å unless a doubt says otherwise.", "dft": "Plane-wave PAW DFT in VASP 6.6.1, with a cutoff of 520 eV, the Γ point alone, Gaussian smearing of 0.01 eV, a dipole correction, and no spin unless a note says so. A value is r²SCAN+rVV10's unless it names another method.", "vibrations": "Each method's force constants are from central differences of its forces, at ±0.03 Å, or ±0.015 Å for an H on C, N, O, F or another H. Only the atoms whose positions are listed move: the added and the reacting groups, some other groups whose bond to H the step stretches, shortens or turns, and some of the atoms that hold them. The others are held in place, and atoms that a translation of the slab relates share their constants.", "bands": "A band gathers nearby modes with one assignment, and gives their summed intensity and their mean wavenumber, weighted by the intensities of r²SCAN+rVV10's modes. Another method's modes, and those with every moving H replaced by D, are matched by overlap, and left out where that is poor. Modes under 300 cm⁻¹ aren't given, nor the slab's own, nor most that are dark because like groups move out of phase. A band's coupling is the kinetic energy that the held neighbours would have as free masses, as a share of its own. It's stated from 4%, where the band is less sure, and the band is left out from 8%, or from 30% for a ligand's own motion. Some that are given still lie among the slab's own phonons, and would mix with them.", "assignments": "Our code makes the assignments, by each bond's share of the potential energy and the bends' kinetic energies. Shares are rough for bends, and for bonds in a ring or a bridge, so a name with a share under half is unsure too. “On” lists a group's bonded neighbours, and a dash says nothing of a bond's order. A skeletal bend changes the directions of the named atom's bonds to heavy atoms. Its share is scaled down above 1100 cm⁻¹, where such motion is mostly recoil. A group is called hydrogen-bonded if its H points towards a C, N, O or F within 2.2 Å, and weakly so within 2.6 Å. Those limits are 2.3 and 2.9 Å for a heavier chalcogen or halogen, and 1.8 and 2.05 Å for a hydride. A force constant is the Cartesian one between the bond's two atoms, along the bond, and not a valence one.", "intensities": "An intensity is the usual double-harmonic one, per mole of cells, for only the named directions of the field. The normal one is from the slope of the whole cell's dipole, so it includes the slab's screening, and is that for a field in the vacuum. That slope is found from the forces in fields of ±0.1 V/Å in PBEsol, and otherwise from the displacements. The in-plane one sums both directions, from PBEsol's Born charges by perturbation theory, with no dipole correction. These are rough on so few k-points, and what their sum misses zero by is taken off the slab's own heavy atoms. ", "anharmonicity": "“With anharmonicity” is an estimate for stretches of H, which takes each bond as a Morse oscillator whose exponent is from DFT's forces at ±0.06 Å, with one exponent for all of a carbon's H. It's rough for hydrogen-bonded groups."}, "known_errors": ["Against 27 measured bands of groups on oxides and nitrides, mostly as powders or films, r²SCAN+rVV10's wavenumbers (with anharmonicity for stretches of H, and otherwise harmonic) are a median 1.5% off, or 27 cm⁻¹, with 11 too high. 25 are within 6%, and the worst is 9% off. Of 24 differences of 20 cm⁻¹ or more between like bands, 19 have the right sign, and their median error is 60%. 2 more measured bands couldn't be matched with a calculated one. 1 hadn't finished, and couldn't turn the verdict. That missed our marks, which were a median of 2.5%, nine in ten within 6%, four signs in five, and differences to 50%.", "Intensities weren't checked on surfaces. In 21 measured bands of 8 small gases, r²SCAN+rVV10's are a median 18% off, and lie between 0.7 and 1.6 times the measured ones, which are themselves unsure by 10 to 20%.", "The former's intensities of over 10 km/mol changed by a median of under 1% (at most 87%).", "The former's intensities of over 10 km/mol changed by a median 3% (at most 25%).", "Wavenumbers are unscaled, and are for this one structure at rest, with its periodic images moving in phase. Overtones, Fermi resonances, line widths, temperature, other conformers and sites, and coupling to groups that are held are all left out."], "before_the_step": {"moving_atoms": "HfSi₃H₂O₃Br₃", "modes_given": "8 of 36", "bands": [{"assignment": "O–H stretch of weakly hydrogen-bonded OH on Si", "at": "O106", "modes": 1, "harmonic_per_cm": {"r²SCAN+rVV10": 3627, "rev-vdW-DF2": 3478, "PBEsol": 3428, "HSE06-D3(BJ)": 3690}, "with_anharmonicity_per_cm": 3408, "harmonic_with_D_per_cm": 2642, "bond_Å": {"r²SCAN+rVV10": 0.969, "rev-vdW-DF2": 0.981, "PBEsol": 0.986, "HSE06-D3(BJ)": 0.966}, "force_constant_eV_per_Å2": 45.1, "hydrogen_bond": "2.40 Å from H to Br"}, {"assignment": "O–H stretch of hydrogen-bonded OH on Hf and Si", "at": "O105", "modes": 1, "harmonic_per_cm": {"r²SCAN+rVV10": 3511, "rev-vdW-DF2": 3368, "PBEsol": 3237, "HSE06-D3(BJ)": 3635}, "with_anharmonicity_per_cm": 3296, "harmonic_with_D_per_cm": 2557, "normal_intensity_km_per_mol": {"r²SCAN+rVV10": 1.3, "rev-vdW-DF2": 1.8, "PBEsol": 5.8, "HSE06-D3(BJ)": 0.0}, "bond_Å": {"r²SCAN+rVV10": 0.979, "rev-vdW-DF2": 0.991, "PBEsol": 0.999, "HSE06-D3(BJ)": 0.972}, "force_constant_eV_per_Å2": 42.4, "hydrogen_bond": "2.11 Å from H to O"}, {"assignment": "bend of OH on Hf and Si", "at": "O105", "modes": 1, "harmonic_per_cm": {"r²SCAN+rVV10": 1145, "rev-vdW-DF2": 1123, "PBEsol": 1151, "HSE06-D3(BJ)": 1131}, "harmonic_with_D_per_cm": 872, "normal_intensity_km_per_mol": {"r²SCAN+rVV10": 99, "rev-vdW-DF2": 82, "PBEsol": 75, "HSE06-D3(BJ)": 120}, "in_plane_intensity_km_per_mol": {"PBEsol": 97}}, {"assignment": "Si–O stretch of O on Hf and Si", "at": "O98", "share_percent": 53, "mixed_with": "Hf–O stretch of O on Hf and Si (27%)", "modes": 1, "harmonic_per_cm": {"r²SCAN+rVV10": 1024, "rev-vdW-DF2": 992, "PBEsol": 1003, "HSE06-D3(BJ)": 1034}, "harmonic_with_D_per_cm": 1025, "normal_intensity_km_per_mol": {"r²SCAN+rVV10": 360, "rev-vdW-DF2": 350, "PBEsol": 350, "HSE06-D3(BJ)": 380}, "bond_Å": {"r²SCAN+rVV10": 1.621, "rev-vdW-DF2": 1.632, "PBEsol": 1.63, "HSE06-D3(BJ)": 1.618}, "force_constant_eV_per_Å2": 22.9}, {"assignment": "Si–O stretch of OH on Si", "at": "O106", "share_percent": 72, "mixed_with": "motion of the slab's own bonds (19%)", "modes": 1, "harmonic_per_cm": {"r²SCAN+rVV10": 962, "rev-vdW-DF2": 937, "PBEsol": 945, "HSE06-D3(BJ)": 976}, "harmonic_with_D_per_cm": 942, "bond_Å": {"r²SCAN+rVV10": 1.62, "rev-vdW-DF2": 1.634, "PBEsol": 1.629, "HSE06-D3(BJ)": 1.615}, "force_constant_eV_per_Å2": 27.6}, {"assignment": "bend of OH on Si", "at": "O106", "share_percent": 67, "mixed_with": "Si–O stretch of OH on Si (19%)", "modes": 1, "harmonic_per_cm": {"r²SCAN+rVV10": 895, "rev-vdW-DF2": 885, "PBEsol": 900, "HSE06-D3(BJ)": 908}}, {"assignment": "Si–O stretch of OH on Hf and Si", "at": "O105", "coupling_percent": 5, "modes": 1, "harmonic_per_cm": {"r²SCAN+rVV10": 826, "rev-vdW-DF2": 796, "PBEsol": 804, "HSE06-D3(BJ)": 833}, "harmonic_with_D_per_cm": 808, "normal_intensity_km_per_mol": {"r²SCAN+rVV10": 52, "rev-vdW-DF2": 51, "PBEsol": 50, "HSE06-D3(BJ)": 55}, "in_plane_intensity_km_per_mol": {"PBEsol": 290}, "bond_Å": {"r²SCAN+rVV10": 1.677, "rev-vdW-DF2": 1.689, "PBEsol": 1.687, "HSE06-D3(BJ)": 1.674}, "force_constant_eV_per_Å2": 18.4}, {"assignment": "torsion of OH on Si", "at": "O106", "modes": 1, "harmonic_per_cm": {"r²SCAN+rVV10": 489, "rev-vdW-DF2": 475, "PBEsol": 512, "HSE06-D3(BJ)": 488}, "harmonic_with_D_per_cm": 351, "normal_intensity_km_per_mol": {"r²SCAN+rVV10": 0.7, "rev-vdW-DF2": 0.6, "PBEsol": 1.8, "HSE06-D3(BJ)": 0.5}}], "strongest_left_out_for_their_coupling": ["skeletal bend at Hf on three Br and two O", "bend of OH on Hf and Si", "Hf–O stretch of OH on Hf and Si"], "positions_Å": "Si74 1.26 10.61 11.12; Si81 5.03 12.22 11.45; Si82 1.28 15.48 11.54; O98 1.67 11.22 12.57; H102 4.96 10.44 12.84; O105 4.65 11.37 12.85; O106 0.91 14.85 12.99; H109 1.62 14.66 13.61; Hf112 2.71 11.61 14.13; Br113 0.81 12.04 15.66; Br114 3.58 9.54 15.24; Br115 3.75 13.91 14.44"}, "after_the_step": {"moving_atoms": "HfSi₃H₃SO₃Br₂", "modes_given": "10 of 39", "bands": [{"assignment": "O–H stretch of weakly hydrogen-bonded OH on Hf and Si", "at": "O105", "modes": 1, "harmonic_per_cm": {"r²SCAN+rVV10": 3592, "rev-vdW-DF2": 3452, "PBEsol": 3361, "HSE06-D3(BJ)": 3694}, "with_anharmonicity_per_cm": 3391, "harmonic_with_D_per_cm": 2615, "normal_intensity_km_per_mol": {"r²SCAN+rVV10": 0.2, "rev-vdW-DF2": 0.0, "PBEsol": 1.1, "HSE06-D3(BJ)": 1.8}, "bond_Å": {"r²SCAN+rVV10": 0.975, "rev-vdW-DF2": 0.987, "PBEsol": 0.993, "HSE06-D3(BJ)": 0.969}, "force_constant_eV_per_Å2": 44.0, "hydrogen_bond": "2.32 Å from H to O"}, {"assignment": "O–H stretch of hydrogen-bonded OH on Si", "at": "O106", "modes": 1, "harmonic_per_cm": {"r²SCAN+rVV10": 3406, "rev-vdW-DF2": 3263, "PBEsol": 3182, "HSE06-D3(BJ)": 3500}, "with_anharmonicity_per_cm": 3149, "harmonic_with_D_per_cm": 2483, "bond_Å": {"r²SCAN+rVV10": 0.98, "rev-vdW-DF2": 0.992, "PBEsol": 0.999, "HSE06-D3(BJ)": 0.975}, "force_constant_eV_per_Å2": 40.2, "hydrogen_bond": "2.23 Å from H to S"}, {"assignment": "S–H stretch of SH on Hf", "at": "S116", "modes": 1, "harmonic_per_cm": {"r²SCAN+rVV10": 2661, "rev-vdW-DF2": 2561, "PBEsol": 2577, "HSE06-D3(BJ)": 2705}, "with_anharmonicity_per_cm": 2554, "harmonic_with_D_per_cm": 1910, "normal_intensity_km_per_mol": {"r²SCAN+rVV10": 0.0, "rev-vdW-DF2": 0.1, "PBEsol": 0.0, "HSE06-D3(BJ)": 0.0}, "in_plane_intensity_km_per_mol": {"PBEsol": 1.0}, "bond_Å": {"r²SCAN+rVV10": 1.343, "rev-vdW-DF2": 1.357, "PBEsol": 1.359, "HSE06-D3(BJ)": 1.341}, "force_constant_eV_per_Å2": 25.0}, {"assignment": "bend of OH on Hf and Si", "at": "O105", "modes": 1, "harmonic_per_cm": {"r²SCAN+rVV10": 1098, "rev-vdW-DF2": 1078, "PBEsol": 1093, "HSE06-D3(BJ)": 1088}}, {"assignment": "Si–O stretch of O on Hf and Si", "at": "O98", "share_percent": 52, "mixed_with": "Hf–O stretch of O on Hf and Si (25%)", "modes": 1, "harmonic_per_cm": {"r²SCAN+rVV10": 1028, "rev-vdW-DF2": 993, "PBEsol": 1005, "HSE06-D3(BJ)": 1036}, "harmonic_with_D_per_cm": 1030, "bond_Å": {"r²SCAN+rVV10": 1.618, "rev-vdW-DF2": 1.63, "PBEsol": 1.627, "HSE06-D3(BJ)": 1.615}, "force_constant_eV_per_Å2": 23.5}, {"assignment": "bend of OH on Si", "at": "O106", "share_percent": 64, "mixed_with": "Si–O stretch of OH on Si (18%)", "modes": 1, "harmonic_per_cm": {"r²SCAN+rVV10": 1011, "rev-vdW-DF2": 1001, "PBEsol": 1013, "HSE06-D3(BJ)": 1022}}, {"assignment": "Si–O stretch of OH on Si", "at": "O106", "share_percent": 71, "mixed_with": "motion of the slab's own bonds (16%)", "modes": 1, "harmonic_per_cm": {"r²SCAN+rVV10": 949, "rev-vdW-DF2": 920, "PBEsol": 935, "HSE06-D3(BJ)": 959}, "harmonic_with_D_per_cm": 956, "bond_Å": {"r²SCAN+rVV10": 1.615, "rev-vdW-DF2": 1.628, "PBEsol": 1.624, "HSE06-D3(BJ)": 1.61}, "force_constant_eV_per_Å2": 28.2}, {"assignment": "Si–O stretch of OH on Hf and Si", "at": "O105", "modes": 1, "harmonic_per_cm": {"r²SCAN+rVV10": 820, "rev-vdW-DF2": 790, "PBEsol": 799, "HSE06-D3(BJ)": 828}, "harmonic_with_D_per_cm": 797, "bond_Å": {"r²SCAN+rVV10": 1.678, "rev-vdW-DF2": 1.691, "PBEsol": 1.688, "HSE06-D3(BJ)": 1.675}, "force_constant_eV_per_Å2": 18.3}, {"assignment": "bend of SH on Hf", "at": "S116", "share_percent": 69, "mixed_with": "torsion of OH on Si (28%)", "modes": 1, "harmonic_per_cm": {"r²SCAN+rVV10": 615, "rev-vdW-DF2": 598, "HSE06-D3(BJ)": 620}, "harmonic_with_D_per_cm": 446, "normal_intensity_km_per_mol": {"r²SCAN+rVV10": 0.3, "rev-vdW-DF2": 0.3, "HSE06-D3(BJ)": 0.5}}, {"assignment": "Hf–S stretch of SH on Hf", "at": "S116", "share_percent": 67, "mixed_with": "torsion of SH on Hf (19%)", "coupling_percent": 9, "modes": 1, "harmonic_per_cm": {"r²SCAN+rVV10": 338, "rev-vdW-DF2": 329, "PBEsol": 334, "HSE06-D3(BJ)": 337}, "harmonic_with_D_per_cm": 328, "normal_intensity_km_per_mol": {"r²SCAN+rVV10": 0.1, "rev-vdW-DF2": 0.0, "PBEsol": 0.1, "HSE06-D3(BJ)": 0.0}, "bond_Å": {"r²SCAN+rVV10": 2.472, "rev-vdW-DF2": 2.479, "PBEsol": 2.463, "HSE06-D3(BJ)": 2.467}, "force_constant_eV_per_Å2": 9.8}], "strongest_left_out_for_their_coupling": ["bend of OH on Hf and Si", "torsion of OH on Si", "Hf–O stretch of OH on Hf and Si", "torsion of SH on Hf"], "positions_Å": "Si74 1.26 10.61 11.13; Si81 5.03 12.24 11.44; Si82 1.27 15.48 11.54; O98 1.67 11.20 12.57; H102 5.07 10.59 12.99; O105 4.66 11.47 12.88; O106 0.91 14.84 12.98; H109 1.65 14.58 13.56; Hf112 2.70 11.55 14.16; Br113 0.83 11.90 15.75; Br114 3.73 9.52 15.25; S116 3.45 13.85 14.65; H118 4.43 14.01 13.74"}, "difference_spectrum": {"about": "r²SCAN+rVV10's harmonic spectrum of the moving groups alone, after the step less before, for a field along the normal, with Gaussian lines 20 cm⁻¹ wide at half height. These are its largest peaks above 1060 cm⁻¹ that come from the bands given, each as the km/mol of one line of the same height. A band that only shifts makes a loss beside a gain, though one of the two can be too low or too weak to be listed. Gases aren't included. Nor are any groups that were held, whose intensities can change by as much or more, as an adsorbate screens or turns them.", "peaks": [{"per_cm": 3627, "mostly": "O–H stretch of weakly hydrogen-bonded OH on Si"}, {"per_cm": 3511, "loss": 1.3, "mostly": "O–H stretch of hydrogen-bonded OH on Hf and Si"}, {"per_cm": 3406, "mostly": "O–H stretch of hydrogen-bonded OH on Si"}, {"per_cm": 1145, "loss": 99, "mostly": "bend of OH on Hf and Si"}, {"per_cm": 1098, "mostly": "bend of OH on Hf and Si"}], "held_groups": "By PBEsol's forces in fields of ±0.1 V/Å, and with each bond as a local mode, the held bonds' stretches' summed normal intensity goes from 198 to 190 km/mol for 5 O–H."}, "run_times": ["r²SCAN+rVV10 relaxation in VASP, after a rough warm-up in PBEsol, 2 runs (115 to 116 atoms): 745 to 1,435 s each on 32 vCPUs (AMD EPYC).", "r²SCAN+rVV10 force constants and dipole derivatives by finite differences in VASP, after a rough warm-up in PBEsol, 11 runs (115 to 116 atoms): 1,492 to 6,297 s each on 32 vCPUs (AMD EPYC, Intel Xeon).", "rev-vdW-DF2 relaxation in VASP, after a rough warm-up in PBEsol, 2 runs (115 to 116 atoms): 1,715 to 1,737 s each on 16 vCPUs (AMD EPYC, Intel Xeon).", "rev-vdW-DF2 force constants and dipole derivatives by finite differences in VASP, after a rough warm-up in PBEsol, 9 runs (115 to 116 atoms): 1,100 to 8,545 s each on 16 vCPUs (AMD EPYC, Intel Xeon).", "PBEsol relaxation in VASP, after a rough warm-up in PBEsol, 2 runs (115 to 116 atoms): 918 to 1,471 s each on 16 vCPUs (AMD EPYC).", "PBEsol force constants and dipole derivatives by finite differences in VASP, after a rough warm-up in PBEsol, 9 runs (115 to 116 atoms): 613 to 3,819 s each on 16 vCPUs (AMD EPYC, Intel Xeon).", "PBEsol Born charges by perturbation theory in VASP, after a rough warm-up in PBEsol, 2 runs (115 to 116 atoms): 2,077 to 17,171 s each on 16 vCPUs (AMD EPYC).", "PBEsol forces in two fields along the normal in VASP, after a rough warm-up in PBEsol, 2 runs (115 to 116 atoms): 242 to 365 s each on 16 vCPUs (AMD EPYC, Intel Xeon).", "HSE06-D3(BJ) relaxation in VASP, after a rough warm-up in PBEsol, 2 runs (115 to 116 atoms): 7,988 to 11,645 s each on 32 vCPUs (Intel Xeon).", "HSE06-D3(BJ) force constants and dipole derivatives by finite differences in VASP, after a rough warm-up in PBEsol, 15 runs (115 to 116 atoms): 4,483 to 13,449 s each on 32 vCPUs (AMD EPYC, Intel Xeon)."]}